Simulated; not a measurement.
{"formula": "Y2Zn5Al", "space_group": "Cmcm", "property": "Bader charges", "method": {"name": "r²SCAN, with Bader's analysis of the density", "program": "our DFT code", "known_error": "In our tests on over 100 crystals, our DFT code's and VASP's mean charges of an element differed by 0.01 e in the median, and by about 0.3 e at most, in perchlorates, where our DFT code's match a calculation with all the electrons."}, "notes": ["Sites are numbered by element in the order of the structure's list, and are given only where an element's atoms differ by 0.05 e or more.", "A Bader charge is not an oxidation state: in a salt it's usually smaller, and in an alloy it also counts how the atoms share the space.", "Our own script averages the atoms' charges, and gives any maximum of the density on a bond between two like atoms of a non-metal or metalloid to those atoms.", "Electrons between the atoms, as in an electride, count as an atom's unless the density has a maximum there."], "structure": {"cell": {"a": 4.296, "b": 15.812, "c": 8.832}, "sites": [["Y", "4a", 0, 0, 0], ["Y", "4c", 0, 0.2005, 0.25], ["Zn", "4c", 0, 0.3975, 0.25], ["Zn", "8f", 0, 0.1879, 0.6077], ["Zn", "8f", 0, 0.3508, 0.5202], ["Al", "4c", 0, 0.5549, 0.25]], "relaxed_in": "r²SCAN", "starting_structure": "a calculated one from the Alexandria database"}, "values": {"mean_charges_e": {"Y": 1.63, "Zn": -0.66, "Al": 0.02}, "charges_of_unlike_sites_e": {"Zn1": -0.61, "Zn2": -0.46, "Zn3": -0.87}, "mean_basin_volumes_Å3": {"Y": 16.7, "Zn": 19.3, "Al": 20.4}}, "ground_state": {"method": "r²SCAN", "program": "our DFT code", "energy_above_hull_meV_per_atom": 14, "magnetic_order": "none"}, "run_times": {"this_property": ["Our DFT code, r²SCAN single point with Bader charges (16 atoms, 288 k-points): 20 s on 16 vCPUs (AMD EPYC)."]}}